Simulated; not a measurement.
{"material": "A free film of non-polar orthorhombic (Pbcn) Hf0.5Zr0.5O2 with (001) faces, 4 layers of cations thick, at its crystal's own lattice, bare", "series": ["A free film of Hf0.5Zr0.5O2 with faces that come from the fluorite cube's {100}, 4 layers of cations thick, at its crystal's own lattice, bare. What changes is the phase and its face.", "A free film of non-polar orthorhombic (Pbcn) Hf0.5Zr0.5O2 with (001) faces, at its crystal's own lattice, bare. What changes is the thickness.", "A free film of a compound in the phase non-polar orthorhombic (Pbcn) with (001) faces, 4 layers of cations thick, at its crystal's own lattice, bare. What changes is the compound."], "method": "Plane-wave PAW DFT in VASP 6.6.1, with static nuclei and a 600 eV cutoff, on a neutral periodic film of Hf4Zr4O16 with 14 Å of vacuum and a dipole correction. It was cut from the crystal's r²SCAN+rVV10 structure (indexed on a cell of 4.951, 5.693 and 5.207 Å at 90.0°, 90.7° and 90.0°), with a face of 4.951 × 5.693 Å at 90.0°. Hf and Zr fill alternate planes, which cross the film. Energies are on a 2×2 k-mesh that is shifted off Γ. Levels are on a 2×2 one with Γ, which can miss a band's edge, and so are HSE06's energies, as differences from r²SCAN+rVV10's. One-shot HSE06 is HSE06's energy and levels on r²SCAN+rVV10's orbitals, without self-consistency. There is no vibrational energy, substrate or electrode. The learned potential PET-MAD, with an electrostatic term of ours, relaxed 187 arrangements of a face on 1 cut between the layers of cations, with the inside held, and then 10 whole films. It also relaxed 4 starts made from the forms that like films take at another thickness or strain, in a smaller cell or in a like compound, or from its own with Hf and Zr exchanged. With steps from PET-MAD, r²SCAN+rVV10 relaxed 2 structures, and this is the lowest that keeps the phase. The others ended -0.07 eV from it. No larger cell was searched, and no other phase unless this film or a like one fell into it. Every atom was free, with no symmetry. The other functionals' values are single points on that structure and on its crystal's. By our own marks, a film keeps its phase if at most a twentieth of its middle layers' bonds break, as few are new, and as vectors they lie within 0.35 Å of the crystal's on average. A bond that moves by over 1.2 Å counts as broken.", "known_errors": ["r²SCAN+rVV10's bare surface energies, as means over Wulff shapes, against 17 measured on oxides, nearly all by calorimetry on powders: 28% off on average (our mark is 25%), and 7 are too large in size; the changes between them are 79% off (mark 50%), and 37 of 49 go the right way. This missed our marks. The measurements disagree too: monoclinic ZrO2 has 3.45 J/m² by its heat of solution (Radha et al., 2009), and 1.93 by that of adsorbing water (Drazin and Castro, 2015).", "r²SCAN+rVV10's shifts of the outer atoms, against 18 from diffraction on TiO2, Al2O3, MgO and ZnO: 64% off on average (our mark is 40%), and 12 are too large in size; 16 of 18 have the right sign. This missed our marks.", "The crystals' ionisation energies in HSE06, one-shot or self-consistent, against 9 from photoemission on oxides and GaN: 7% off on average (our mark is 10%), and 3 are too large in size; the changes between them are 71% off (mark 50%), and 24 of 27 go the right way. This missed our marks.", "A search with twice the effort, from another seed, found a lower form, by over 0.02 J/m², in 0 of 40 bare films that keep their phase. The largest gain was 0.00 J/m², or 0% of their mean surface energy.", "The records give the forms so found, but a film with no such start may have missed as much.", "In PBEsol, Quantum ESPRESSO's energies for each area differ from VASP's by 1.1% on average, in 82 of our bare films.", "On average over the 306 of our bare Hf0.5Zr0.5O2 films that had both, one-shot HSE06 differs from self-consistent HSE06 by 0.2% in the energy for each area, +0.05 eV (+0.6%) in the ionisation energy and +0.13 eV (+2.4%) in the gap."], "doubts": ["Some of these results are doubtful; see the notes after them."], "thickness_at_the_crystal's_density_nm": 1.04, "r²SCAN+rVV10_phase": "Of the 36 bonds that its middle has as cut, it has broken 0, and it has made 0 new. As vectors they lie 0.19 Å from the crystal's. The coordination there is 5.8. So it keeps its phase. It is only metastable, as another film that was found lies 0.07 eV a cell (9 meV per cation) lower in r²SCAN+rVV10, at the same lattice. Of the 36 bonds that that one's middle has as cut, it has broken 18, and it has made 6 new. As vectors they lie 1.03 Å from the crystal's. The coordination there is 5.8. So it has left its phase, as it was cut. Of the compound's crystals that we calculated, each turned and strained to fit, the nearest to its middle is tetragonal (P4₂/nmc), with the atoms a root-mean-square 0.44 Å off, and the next is monoclinic (P2₁/c), at 0.52 Å. That is no close fit.", "energies": {"about": "The film's energy over that of its crystal, for the area of its two faces, so it's their mean.", "surface_energy_J_per_m2": {"r²SCAN+rVV10": 1.921, "r²SCAN": 1.704, "PBEsol": 1.581, "LDA": 1.789, "one-shot HSE06": 1.572, "HSE06": 1.569, "spread_as_percent_of_the_main_value": 18}, "the_compound's_usual_phase": "monoclinic (P2₁/c)", "the_film's_energy_over_that_phase's_crystal_meV_per_cation": {"r²SCAN+rVV10": 976.7, "r²SCAN": 857.0, "PBEsol": 842.0, "LDA": 981.0, "one-shot HSE06": 773.9, "HSE06": 774.4}, "its_own_crystal's_part_of_that_meV_per_cation": {"r²SCAN+rVV10": 131.8, "r²SCAN": 107.5, "PBEsol": 146.6, "LDA": 194.3, "one-shot HSE06": 82.6, "HSE06": 84.5}}, "r²SCAN+rVV10_stress": {"about": "The film's stress beyond its crystal's, as the mean of its two faces. It's positive where a face would shrink, and x is along the cell's first axis.", "surface_stress_N_per_m": {"xx": 1.09, "yy": -1.61, "xy": -0.02}}, "levels_eV": {"the_top's_vacuum_over_the_bottom's": {"r²SCAN+rVV10": 0.0, "r²SCAN": 0.0, "PBEsol": 0.0, "LDA": 0.0, "HSE06": 0.0}, "about_the_edges": "Against the vacuum beside each face. The film's own edges are its last filled and first empty levels, wherever in the film they lie. The crystal's edges are those of the bulk, placed by the mean potential at the middle layers' cations, so they leave out surface states and confinement.", "the_film's_own_edges": {"r²SCAN+rVV10": {"top": {"ionisation_energy": 6.9, "electron_affinity": 2.86}, "bottom": {"ionisation_energy": 6.9, "electron_affinity": 2.86}, "gap": 4.04}, "one-shot HSE06": {"top": {"ionisation_energy": 7.66, "electron_affinity": 2.49}, "bottom": {"ionisation_energy": 7.65, "electron_affinity": 2.48}, "gap": 5.17}, "HSE06": {"top": {"ionisation_energy": 7.62, "electron_affinity": 2.55}, "bottom": {"ionisation_energy": 7.62, "electron_affinity": 2.55}, "gap": 5.07}}, "the_crystal's_edges": {"r²SCAN+rVV10": {"top": {"ionisation_energy": 7.52, "electron_affinity": 2.43}, "bottom": {"ionisation_energy": 7.51, "electron_affinity": 2.42}, "gap": 5.09}, "one-shot HSE06": {"top": {"ionisation_energy": 8.27, "electron_affinity": 1.96}, "bottom": {"ionisation_energy": 8.27, "electron_affinity": 1.96}, "gap": 6.31}, "HSE06": {"top": {"ionisation_energy": 8.27, "electron_affinity": 2.05}, "bottom": {"ionisation_energy": 8.26, "electron_affinity": 2.05}, "gap": 6.22}}}, "r²SCAN+rVV10_structure": {"about": "Coordinations are Hoppe's effective ones, with their weighted bond lengths. An anion's charge is Bader's, with its hydrogens'. A face's anions are those down to 1.2 Å under its outer layer of cations.", "space_group_within_0.05_A": "P-1", "its_cut_leaves_two_like_faces": true, "the_crystal": {"coordination": 5.8, "bond_A": 2.089, "bader_charge_e": 2.68, "anions": ["8 O on 3 cations at 2.10 Å, -1.34 e"]}, "layers_of_cations_from_the_top": {"coordination": [4.5, 5.8, 5.8, 4.6], "bond_A": [2.023, 2.085, 2.085, 2.023], "bader_charge_e": [2.6, 2.67, 2.67, 2.6]}, "spacings_between_them_A": [2.552, 2.665, 2.552], "their_changes_from_the_crystal's_percent": [-2.0, 2.4, -2.0], "each_face's_anions_and_any_foreign_ones_inside": {"top": ["2 O on 2 cations at 1.97 Å, -1.26 e", "2 O on 3 cations at 2.15 Å, -1.37 e"], "bottom": ["2 O on 2 cations at 1.97 Å, -1.26 e", "2 O on 3 cations at 2.15 Å, -1.37 e"]}, "cell_A": [[4.951, 0.0, 0.0], [0.0, 5.693, 0.0], [0.0, 0.0, 23.6]], "fractional_positions": {"O": "0.1865 0.0669 0.7024; 0.1726 0.5682 0.7018; 0.6525 0.6077 0.6323; 0.7179 0.1040 0.6311; 0.1566 0.8766 0.5907; 0.2119 0.3770 0.5905; 0.6621 0.3888 0.5171; 0.7171 0.8897 0.5158; 0.1620 0.1049 0.4842; 0.2167 0.6059 0.4828; 0.6667 0.6179 0.4095; 0.7223 0.1182 0.4094; 0.1608 0.8907 0.3689; 0.2263 0.3869 0.3676; 0.7066 0.4267 0.2982; 0.6917 0.9279 0.2976", "Zr": "0.3877 0.3186 0.6655; 0.4592 0.6723 0.5565; 0.4195 0.3224 0.4435; 0.4906 0.6760 0.3345", "Hf": "0.9732 0.8200 0.6636; 0.9183 0.1695 0.5564; 0.9605 0.8251 0.4435; 0.9055 0.1746 0.3363"}}, "notes_on_the_results": {"doubts": ["No barrier towards the lower film was calculated, so this one may only rest on a shoulder on the way there."]}, "run_times": ["a crystal's r²SCAN+rVV10 relaxation in VASP, with steps from PET-MAD, 6 runs (12 to 24 atoms): 246 to 776 s each on 16 vCPUs (AMD EPYC, Intel Xeon).", "a search of the faces with the learned potential PET-MAD, 2 runs (24 atoms): 114 to 116 s each on 16 vCPUs (AMD EPYC, Intel Xeon).", "a film's r²SCAN+rVV10 relaxation in VASP, with steps from PET-MAD, 2 runs (24 atoms): 236 to 323 s each on 16 vCPUs (Intel Xeon).", "relaxations with the learned potential PET-MAD (24 atoms): 33 s on 8 vCPUs (AMD EPYC).", "a film's single points in VASP, in r²SCAN+rVV10, r²SCAN, PBEsol and the LDA, with Bader's charges by critic2 (24 atoms): 365 s on 16 vCPUs (AMD EPYC).", "a film's one-shot HSE06 single point in VASP, after one in r²SCAN+rVV10 (24 atoms): 182 s on 16 vCPUs (Intel Xeon).", "a film's HSE06 single point in VASP, after one in r²SCAN+rVV10 (24 atoms): 1,134 s on 16 vCPUs (AMD EPYC).", "a crystal's single points in VASP, in r²SCAN+rVV10, r²SCAN, PBEsol and the LDA, with Bader's charges by critic2 (12 atoms): 205 s on 8 vCPUs (AMD EPYC).", "a crystal's one-shot HSE06 single point in VASP, after one in r²SCAN+rVV10, 3 runs (12 atoms): 136 to 210 s each on 8 vCPUs (AMD EPYC).", "a crystal's HSE06 single point in VASP, after one in r²SCAN+rVV10 (12 atoms): 806 s on 16 vCPUs (AMD EPYC).", "a crystal's single points in VASP, in r²SCAN+rVV10, r²SCAN, PBEsol and the LDA, with Bader's charges by critic2, 2 runs (12 atoms): 227 to 322 s each on 16 vCPUs (AMD EPYC).", "a crystal's HSE06 single point in VASP, after one in r²SCAN+rVV10, 2 runs (12 atoms): 929 to 1,137 s each on 32 vCPUs (AMD EPYC)."]}